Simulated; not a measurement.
{"formula": "CeCoIn5", "space_group": "P4/mmm", "property": "the elastic constants, and the bulk, shear and Young's moduli, in a hybrid", "method": {"name": "small strains in a hybrid, starting from the crystal as relaxed in r²SCANh", "program": "dft", "run_in": "r²SCANh", "as_run": ["There are no elastic constants in r²SCANh. It has moments and next to no gap there, and r²SCAN doesn't end in one state on the two k-meshes, so it can't correct for the coarse one."], "in_general": "The crystal is strained slightly along each independent direction, in the hybrid that relaxed it and its own magnetic order. Each cell's atoms are relaxed on a coarse k-mesh, and r²SCAN's change of stress on a fine one corrects for that, except in a magnetic or correlated insulator, or where a strain nearly closes r²SCAN's gap. The moduli are Hill's means at 0 K. The DFT code relaxes the crystal and each strained cell's atoms, and gives the stresses. Our own scripts combine them and fit the constants."}, "structure": {"cell": {"a": 4.674, "c": 7.502}, "sites": [["Ce", "1a", 0, 0, 0], ["Co", "1b", 0, 0, 0.5], ["In", "1c", 0.5, 0.5, 0], ["In", "4i", 0, 0.5, 0.307]], "relaxed_in": "r²SCANh", "starting_structure": "a measured one from the Crystallography Open Database"}, "values": {"bulk_modulus_in_GPa": null, "shear_modulus_in_GPa": null, "Young's_modulus_in_GPa": null}, "notes_on_the_results": {"notes": ["There are no elastic constants in r²SCANh. It has moments and next to no gap there, and r²SCAN doesn't end in one state on the two k-meshes, so it can't correct for the coarse one."]}}